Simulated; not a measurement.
{"formula": "Ca2Cu2Si3", "space_group": "Cmcm", "property": "relaxed structure and formation energy", "method": {"name": "r²SCAN", "program": "dft", "known_error": "On alloys and other crystals with few anions or none in our tests, it missed measured formation enthalpies by 0.05 eV per atom and volumes by 1.5% on average. Its competing phases and elements may have used any of our builds. Put on one zero, their energies agreed within 0.13 meV per atom in nine of ten, but about one magnetic run in fifty ended in another state."}, "notes": ["A learned potential took the relaxation's first steps, and DFT finished it. No distortion of lower symmetry was looked for, except any that an order of spins or orbitals brings, so the crystal may be unstable against one.", "The hull is built from a list of measured and predicted phases of these elements, in the same method. Most of those were relaxed by a learned potential and then loosely by DFT, which in a few left the potential's cell as it was.", "In our tests the cohesive energies of 22 transition metals missed by 0.4 eV per atom on average, and a compound carries its elements' errors in proportion.", "The states at the Fermi level are averaged over about 0.1 eV.", "A label such as Ca1 counts that element's sites, in the structure's order.", "The formation energy is relative to fcc Ca, fcc Cu and diamond Si.", "Our list of phases has no other structure of this formula, so none was compared."], "structure": {"cell": {"a": 4.256, "b": 17.737, "c": 6.621}, "sites": [["Ca", "4c", 0, 0.0563, 0.25], ["Ca", "4c", 0, 0.8405, 0.25], ["Cu", "8f", 0, 0.313, 0.5616], ["Si", "4c", 0, 0.2255, 0.25], ["Si", "8f", 0, 0.4401, 0.0738]], "relaxed_in": "r²SCAN", "before_relaxation": {"source": "a calculated one from the Alexandria database", "space_group": "Cmcm", "cell": {"a": 4.271, "b": 17.82, "c": 6.662}, "sites": [["Ca", "4c", 0, 0.056, 0.25], ["Ca", "4c", 0, 0.8411, 0.25], ["Cu", "8f", 0, 0.3125, 0.5607], ["Si", "4c", 0, 0.2249, 0.25], ["Si", "8f", 0, 0.4401, 0.0737]]}}, "values": {"formation_energy_eV_per_atom": -0.43, "energy_above_hull_meV_per_atom": 63, "cohesive_energy_eV_per_atom": 4.14, "band_gap_eV": 0.0, "states_at_fermi_level_per_eV_per_atom": 0.28, "unenhanced_sommerfeld_coefficient_mJ_per_K2_per_mol_of_atoms": 0.66, "density_g_per_cm3": 3.87, "volume_Å3_per_atom": 17.85, "magnetic_order": "none", "dimensions_of_bonding": 3, "is_polar": false, "nearest_neighbours_Å": {"Si–Si": 2.33, "Cu–Si": 2.43, "Ca–Si": 2.95}, "neighbours": {"Ca1": "9 Si (1 at 3.00, 4 at 3.02 and 4 at 3.18 Å) and 4 Cu at 3.39 Å", "Ca2": "6 Si (2 at 2.95 and 4 at 3.00 Å) and 6 Cu (2 at 2.99 and 4 at 3.00 Å) [2 more Si at 3.51 Å]", "Cu": "4 Si (1 at 2.43, 2 at 2.56 and 1 at 2.58 Å), 1 Cu at 2.49 Å and 5 Ca (1 at 2.99, 2 at 3.00 and 2 at 3.39 Å) [2 more Cu at 3.19 Å]", "Si1": "6 Cu (4 at 2.56 and 2 at 2.58 Å) and 3 Ca (2 at 2.95 and 1 at 3.00 Å) [2 more Ca at 3.51 Å]", "Si2": "2 Si at 2.33 and 2.34 Å, 1 Cu at 2.43 Å and 6 Ca (2 at 3.00, 2 at 3.02 and 2 at 3.18 Å)"}, "shortest_distances_of_other_pairs_Å": {"Ca–Ca": 3.78}, "lowest_mixture_of_other_formulas": [{"formula": "Ca2CuSi3", "space_group": "Fmmm", "share_of_atoms": 0.686, "formation_energy_eV_per_atom": -0.568, "structure_is_by_analogy": true}, {"formula": "CaCu4Si", "space_group": "Cmmm", "share_of_atoms": 0.171, "formation_energy_eV_per_atom": -0.246, "structure_is_from": "our own calculations"}, {"formula": "CaCu2Si2", "space_group": "I4/mmm", "share_of_atoms": 0.143, "formation_energy_eV_per_atom": -0.432, "structure_is_from": "the Materials Project"}], "energy_above_that_mixture_meV_per_atom": 63}, "notes_on_the_results": {"notes": ["No moments survive from a start with parallel spins.", "Its electrons could fill whole bands, but these overlap the next by at least 1.47 eV."]}, "run_times": {"relaxation_and_ground_state": ["The learned potential PET-MAD, first guess at the structure, which DFT may not use (14 atoms): 14 s on 4 vCPUs (AMD EPYC).", "r²SCAN single point, 3 runs (14 atoms): from 12 s (120 k-points, light settings) to 25 s (120 k-points, spin-polarised, light settings) on 4 vCPUs (AMD EPYC), summing to 53 s.", "r²SCAN single point (14 atoms, 360 k-points): 11 s on 16 vCPUs (AMD EPYC).", "r²SCAN relaxation (14 atoms, 162 k-points, 5 steps): 10 s on 16 vCPUs (AMD EPYC).", "r²SCAN single point with band energies (14 atoms, 162 k-points, bands at 168 k-points): 11 s on 16 vCPUs (AMD EPYC).", "Together these used 13 vCPU-minutes."]}}